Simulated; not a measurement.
{"formula": "Rb2B12H12", "space_group": "Fm-3", "property": "relaxed structure and formation energy", "method": {"name": "r²SCAN", "program": "dft", "known_error": "On compounds other than oxides and halides in our tests, it missed measured formation enthalpies by 0.06 eV per atom and volumes by 1.6% on average. Its competing phases and elements may have used one too. Put on one zero, their energies agreed within 0.13 meV per atom in nine of ten, but about one magnetic run in fifty ended in another state."}, "notes": ["The hull is built from a list of measured and predicted phases of these elements, in the same method. Most of those were relaxed by a learned potential and then loosely by DFT, which in a few left the potential's cell as it was.", "The formation energy leaves out zero-point energy, which matters with so much hydrogen.", "The formation energy is relative to bcc Rb, α-rhombohedral B and H₂ molecules.", "Our list of phases has no other structure of this formula, so none was compared.", "The gap in r²SCAN is typically 20 to 30% too narrow, by our tests."], "structure": {"cell": {"a": 10.843}, "sites": [["Rb", "8c", 0.25, 0.25, 0.25], ["B", "48h", 0, 0.0816, 0.1326], ["H", "48h", 0, 0.1384, 0.2273]], "relaxed_in": "r²SCAN", "before_relaxation": {"source": "a measured one from the Crystallography Open Database", "space_group": "Fm-3", "cell": {"a": 10.85}, "sites": [["Rb", "8c", 0.25, 0.25, 0.25], ["B", "48h", 0, 0.075, 0.133], ["H", "48h", 0, 0.105, 0.243]]}}, "values": {"formation_energy_eV_per_atom": -0.417, "energy_above_hull_meV_per_atom": 0, "cohesive_energy_eV_per_atom": 4.41, "band_gap_eV": 6.02, "gap_is_direct": false, "least_direct_gap_eV": 6.1, "density_g_per_cm3": 1.63, "volume_Å3_per_atom": 12.26, "magnetic_order": "none", "dimensions_of_bonding": 3, "is_polar": false, "nearest_neighbours_Å": {"B–H": 1.2, "Rb–H": 2.98}, "neighbours": {"Rb": "12 H at 2.98 Å [distorted RbH₁₂ icosahedron]", "B": "1 H at 1.20 Å and 5 B (1 at 1.77 and 4 at 1.78 Å)", "H": "1 B at 1.20 Å and 2 Rb at 2.98 Å"}, "lowest_mixture_of_other_formulas": [{"formula": "Rb2B10H10", "space_group": "P2_1/c", "share_of_atoms": 0.846, "formation_energy_eV_per_atom": -0.342}, {"formula": "B14H16", "space_group": "C2/c", "share_of_atoms": 0.144, "formation_energy_eV_per_atom": -0.108, "structure_is_by_analogy": true}, {"formula": "B", "share_of_atoms": 0.01}], "energy_above_that_mixture_meV_per_atom": -112}, "measured": ["Measured at an unlisted temperature: a = 10.850 Å (Zhurnal Strukturnoi Khimii 16, 482, 1975; COD 1530936). The relaxed volume is 0.2% smaller. In the measured cell, the relaxed fractional coordinates put every atom but H within 0.08 Å of its measured place, and every H within 0.40 Å. A measured place of H is often rough, above all where it was found with X-rays, which hardly see H and put it too near the atom that it is bonded to.", "Measured: volume 12.28 Å³/atom (diffraction)."], "notes_on_the_results": {"notes": ["DFT reaches this structure both by itself and after a learned potential has taken the relaxation's first steps. No distortion of lower symmetry was looked for, except any that an order of spins or orbitals brings, so the crystal may be unstable against one.", "The relaxed crystal is itself among the listed phases, one from the Materials Project, and the Materials Project or the COD lists a sample in its space group.", "No moments survive from a start with parallel spins.", "The band gap is indirect, from a point near k = (1, 0.36, 0) to Γ. The least direct gap lies at Γ. Here k is in the reciprocal axes of the conventional cell."]}, "run_times": {"relaxation_and_ground_state": ["r²SCAN single point, 2 runs (26 atoms, 3×3×3 k-mesh, spin-polarised): 8 to 9 s each on 4 vCPUs.", "r²SCAN relaxation, 3 runs (26 atoms, 3×3×3 k-mesh): from 8 s (4 steps) to 9 s (6 steps) on 4 vCPUs, summing to 25 s.", "r²SCAN relaxation (26 atoms, 5×5×5 k-mesh, 2 steps): 5 s on 16 vCPUs (AMD EPYC).", "r²SCAN single point with band energies, 2 runs (26 atoms, 3×3×3 k-mesh): 9 s (bands at 16 k-points) and 10 s (bands at 19 k-points) on 4 vCPUs.", "Together these used 5.4 vCPU-minutes."]}}